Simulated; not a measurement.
{"formula": "Ag4(SO4)Te", "space_group": "P2_13", "property": "thermal expansion", "method": {"name": "the quasi-harmonic approximation to first order (Grüneisen's relation), by finite displacements in r²SCAN", "program": "The DFT code for the forces and stresses, with our own scripts for the phonons and their sums", "known_error": "In our test of r²SCAN on 31 insulators without moments, mostly simple and all bonded in three dimensions, the mean coefficient near 300 K was typically 9% from the measured one, and nine in ten were within 20%."}, "notes": ["The phonons are frozen waves at one special wavevector, in a supercell of 80 atoms, with the crystal pulled and pushed by up to 0.8%.", "The modes and the stiffness are kept as at 0 K, so above 300 K a real crystal's coefficient usually rises further than these do.", "The full quasi-harmonic approximation, which lets the crystal soften as it swells, tends to overshoot in insulators. Here the full approximation takes each frequency as a straight line in the strain. In our test on seven cubic crystals, a fifth to a third of its rise over the first-order value came from that simplification.", "In our test, a finer set of wavevectors typically moved the Grüneisen parameter of a group of modes by under 0.1, but by up to 0.4, and its mean frequency by up to 6%.", "The listed modes are at the volume of 0 K, and their Grüneisen parameters are for pressure from all sides. A single mode's is less sure than a group's, above all at a low frequency.", "Left out are defects, melting and other changes of phase, and any anharmonicity beyond the modes' shift with strain.", "A mean coefficient is over the directions, and at one temperature unless a range is named. The bulk moduli are Reuss's bound. Those at 0 and 300 K are the static lattice's at those temperatures' volumes, so they have only the softening that comes from swelling. The modes are grouped by frequency, and their Grüneisen parameters are weighted by heat capacity. Those, the thermal pressures and any compliances are at the volume of 0 K with zero-point motion, and the mean coefficient is the thermal pressure over three times the modulus there.", "The values leave out spin–orbit coupling.", "The remaining notes are on the crystal's structure and ground state.", "r²SCAN puts Cu's and Ag's filled d levels too high, so such a compound's gap is typically 0.8 to 1.5 eV too narrow, and can close."], "caution": "Some of these results are doubtful; see the notes after them.", "structure": {"cell": {"a": 8.741}, "sites": [["Ag", "4a", -0.0093, -0.0093, -0.0093], ["Ag", "12b", 0.0256, 0.0976, 0.2919], ["Te", "4a", 0.6791, 0.6791, 0.6791], ["S", "4a", 0.3737, 0.3737, 0.3737], ["O", "4a", 0.2769, 0.2769, 0.2769], ["O", "12b", 0.0395, 0.5127, 0.7799]], "relaxed_in": "r²SCAN", "starting_structure": "a calculated one from the Materials Project"}, "values": {"mean_linear_expansion_at_300_K_1e-6_per_K": 15.7, "mean_linear_expansion_by_temperature_1e-6_per_K": {"100 K": 12.5, "200 K": 15.0, "300 K": 15.7, "400 K": 16.1, "500 K": 16.3, "700 K": 16.5, "1000 K": 16.7, "1300 K": null}, "mean_linear_expansion_from_300_to_1000_K_1e-6_per_K": 16.4, "fully_quasi_harmonic_expansion_at_300_K_1e-6_per_K": 17.2, "mean_gruneisen_parameter_at_300_K": 1.02, "mean_frequency_by_third_of_the_modes_cm-1": {"lowest": 57, "middle": 137, "highest": 698}, "gruneisen_parameter_by_third_of_the_modes": {"lowest": 0.9, "middle": 1.4, "highest": 0.5}, "part_of_mean_expansion_by_third_of_the_modes_1e-6_per_K": {"lowest": 5.7, "middle": 8.7, "highest": 1.3}, "thermal_pressure_at_300_K_MPa_per_K": 2.0, "zero_point_swelling_percent_of_volume": 0.56, "volume_at_300_K_Å3_per_atom": 16.98, "density_at_300_K_g_per_cm3": 6.41, "static_bulk_modulus_GPa": 44, "bulk_modulus_at_0_K_GPa": 43, "bulk_modulus_at_300_K_GPa": 40, "heat_capacity_at_constant_pressure_at_300_K_J_per_K_mol_atoms": 20.4, "specific_heat_at_300_K_J_per_g_K": 0.312, "calculated_wavevectors": [{"at": "X", "modes_as_cm-1_and_gruneisen_parameter": [[26, 0.8], [26, 0.8], [27, 0.6], [27, 0.6], [29, -0.8], [29, -0.8], [33, -0.1], [33, -0.1], [35, 0.1], [35, 0.1], [40, 1.0], [40, 1.0], [42, 1.3], [42, 1.3], [50, 0.7], [50, 0.7], [52, 0.7], [52, 0.7], [53, 0.9], [53, 0.9], [56, 1.4], [56, 1.4], [59, 1.0], [59, 1.0], [62, 0.9], [62, 0.9], [73, 1.0], [73, 1.0], [80, 2.0], [80, 2.0], [81, 1.1], [81, 1.1], [82, 1.4], [82, 1.4], [86, 1.4], [86, 1.4], [89, 1.2], [89, 1.2], [91, 1.6], [91, 1.6], [93, 1.6], [93, 1.6], [100, 1.4], [100, 1.4], [102, 1.2], [102, 1.2], [104, 1.6], [104, 1.6], [112, 1.8], [112, 1.8], [116, 1.8], [116, 1.8], [121, 1.9], [121, 1.9], [122, 2.2], [122, 2.2], [128, 1.2], [128, 1.2], [133, 1.1], [133, 1.1], [140, 1.7], [140, 1.7], [144, 1.5], [144, 1.5], [147, 1.3], [147, 1.3], [155, 0.7], [155, 0.7], [159, 0.9], [159, 0.9], [160, 1.0], [160, 1.0], [170, 1.36], [170, 1.36], [174, 1.38], [174, 1.38], [177, 1.4], [177, 1.4], [185, 0.98], [185, 0.98], [191, 1.37], [191, 1.37], [195, 1.76], [195, 1.76], [437, 0.26], [437, 0.26], [438, 0.26], [438, 0.26], [438, 0.27], [438, 0.27], [441, 0.28], [441, 0.28], [578, 0.02], [578, 0.02], [578, 0.02], [578, 0.02], [580, 0.03], [580, 0.03], [580, 0.02], [580, 0.02], [612, 0.16], [612, 0.16], [613, 0.15], [613, 0.15], [953, 0.23], [953, 0.23], [954, 0.24], [954, 0.24], [1017, 0.3], [1017, 0.3], [1019, 0.29], [1019, 0.29], [1033, 0.31], [1033, 0.31], [1048, 0.29], [1048, 0.29], [1122, 0.12], [1122, 0.12], [1133, 0.13], [1133, 0.13]]}]}, "ground_state": {"method": "r²SCAN", "program": "dft", "energy_above_hull_meV_per_atom": 0, "magnetic_order": "none"}, "notes_on_the_results": {"notes": ["The wavevectors were chosen by the learned potentials PET-OMAD and PET-MAD, which give 37.4 and 15.4 × 10⁻⁶/K for the mean coefficient at 300 K, on structures that the potentials relaxed and DFT didn't. In our tests on smaller cells such a set typically missed a denser one's mean coefficient by 1%, and one time in ten by 4%.", "By 1300 K its mean length has changed by over 1.7%, beyond which this first-order theory isn't trusted. At face value, and if the crystal stays solid, its mean coefficient is 16.7 × 10⁻⁶/K at 1300 K, which isn't counted as a result.", "Modes with a negative Grüneisen parameter cancel 2% of what the rest adds to the mean coefficient.", "In DFT the crystal has no imaginary mode at the wavevectors that were calculated for these numbers, near the volume that zero-point motion gives it. It is stable throughout the zone in the learned potentials PET-OMAD and PET-MAD, on structures that the potentials relaxed and DFT didn't.", "A separate calculation of its harmonic spectrum, by frozen waves, found no imaginary mode at its own wavevectors.", "The remaining notes are on the crystal's structure and ground state.", "The crystal's relaxation moved far from the starting structure."]}, "run_times": {"this_property": ["The learned potential PET-OMAD, relaxation, and quasi-harmonic phonons in supercells (40-atom unit cell): 93 s on 16 vCPUs (Intel Xeon).", "The learned potential PET-MAD, relaxation, and quasi-harmonic phonons in supercells (40-atom unit cell): 2.3 min on 16 vCPUs (Intel Xeon).", "The learned potential PET-OMat, relaxation, and quasi-harmonic phonons in supercells (40-atom unit cell): 1.7 min on 16 vCPUs (Intel Xeon).", "r²SCAN single point (40 atoms, 32 k-points): 70 s on 4 vCPUs (AMD EPYC).", "r²SCAN single point, 25 runs (40 atoms, 32 k-points): 51 s to 1.7 min each on 4 vCPUs, summing to 30 min.", "r²SCAN single point, 62 runs (80 atoms, 16 k-points): 56 s to 2.8 min each on 16 vCPUs (AMD EPYC), summing to 1.7 h.", "Together these used 30 vCPU-hours."]}}